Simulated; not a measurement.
{"formula": "CdSbS2Cl", "space_group": "Pnma", "property": "point defect", "of": {"defect": "N on S's site", "site": ["S", "4c", 0.2392, 0.25, 0.3324]}, "method": {"name": "HSE06 supercell at one k-point, with the atoms held where r²SCAN left them after a search in PBEsol, and corrected for its size", "program": "VASP 6.6.1, with our DFT code for the band gap and the permittivities, and pydefect 0.10.1 for the correction"}, "notes": ["Charges from +1 to −1 were calculated, in a supercell of 60 atoms whose images lie 9.7 Å apart. There, at one mean-value k-point, away from Γ, VASP relaxed nine defect structures with PBEsol, and then, with r²SCAN, the best at each charge that the defect held. A relaxation stops, often at its first step in the second functional, once it is predicted to gain under 4 meV more in the first or 8 meV in the second, and that gain is counted. One that runs out of steps may have up to 50 meV left. The size correction (after Kumagai and Oba) uses a static permittivity of 14 to 63 by axis. Of two sites it is on the one that is lowest at a charge of −1, by 0.11 eV in PBEsol. Its other charges were started only there, and on another site its levels may differ.", "Only the nearest neighbours are listed, so longer bonds may be left out.", "The remaining notes are on the crystal's structure and ground state.", "The gap in r²SCAN is typically 20 to 30% too narrow, by our tests."], "caution": "Some of these results are doubtful; see the notes after them.", "structure": {"cell": {"a": 9.689, "b": 3.923, "c": 12.589}, "sites": [["Cd", "4c", -0.0029, 0.25, 0.2321], ["Sb", "4c", 0.316, 0.25, 0.9654], ["S", "4c", 0.0516, 0.25, 0.6104], ["S", "4c", 0.2392, 0.25, 0.3324], ["Cl", "4c", 0.431, 0.25, 0.6084]], "relaxed_in": "r²SCAN", "starting_structure": "a measured one from the Crystallography Open Database"}, "values": {"host_band_gap_eV": 2.41, "stable_charges": [0, -1], "transition_levels": [{"charges": "0/-1", "above_valence_band_eV": null, "below_conduction_band_eV": null}]}, "ground_state": {"method": "r²SCAN", "program": "our DFT code", "energy_above_hull_meV_per_atom": 0, "magnetic_order": "none"}, "notes_on_the_results": {"notes": ["VASP then ran HSE06 on two of the defect's structures and on the perfect cell, with the atoms held. Those are the states that were stable in r²SCAN or might become so, and the hybrid hasn't tested any other charge. The valence-band top is the perfect cell's highest level, moved by r²SCAN's step from its k-point to the true top, and the gap of 2.4 eV is HSE06's by our DFT code. These values leave out spin–orbit coupling, which narrows the ground state's gap by 0.06 eV.", "A carrier that is widely spread in r²SCAN isn't shown to be localised in the hybrid. In so small a cell its exchange with itself and the size correction then make its level too deep, so that isn't settled. In our tests such acceptors came out 0.15 to 0.35 eV deeper than measured.", "As the Fermi level rises through the gap, the defect's charge goes from 0 to −1. (0/−1) isn't settled, and came out 0.27 eV above the valence-band top and 2.14 eV below the conduction-band bottom. No positive state was found to be stable in the gap.", "Counting from the valence-band top, the study from r²SCAN's energies, in the same gap, has (0/−1) not settled.", "At a charge of −1, it has 2 Sb at 2.13 Å and 2 Cd at 2.31 to 2.38 Å, where S had 2 Cd at 2.63 to 2.66 Å and 2 Sb at 2.63 Å, and lies 0.3 Å off the site. At a charge of 0, with one unpaired electron, it has 2 Sb at 2.12 Å and 2 Cd at 2.34 to 2.42 Å, where S had 2 Cd at 2.63 to 2.66 Å and 2 Sb at 2.63 Å, and lies 0.3 Å off the site.", "At a charge of 0 the structure wasn't relaxed in the hybrid, and may spread the hole too far in so polar a crystal, so its level may be deeper.", "HSE06 often makes so wide a gap too narrow, by a few tenths of an eV or, in the widest, by over 2 eV, so levels may lie further from one edge or both than is given, and one just inside the true gap may be missed."], "on_the_method": {"known_error": "Only two deep acceptors' levels were checked, which were 0.06 and 0.13 eV deeper than measured."}}, "run_times": {"this_property": ["Our DFT code, r²SCAN single point, 2 runs (20 atoms): 15 s (20 k-points) and 27 s (84 k-points) on 4 vCPUs (AMD EPYC).", "Our DFT code, HSE06 single point with band energies (20 atoms, 24 k-points, bands at 3 k-points): 2.1 min on 32 vCPUs (AMD EPYC).", "Our DFT code, r²SCAN single point with band energies (20 atoms, 48 k-points, bands at 4 k-points): 20 s on 4 vCPUs (AMD EPYC).", "Our DFT code, r²SCAN DFPT Γ-point phonons, permittivity and Born charges with their ground state (20 atoms, 40 k-points, further k-points of its own for the field's response): 2.2 min on 16 vCPUs (AMD EPYC).", "pydefect, finite-size charge corrections, 19 runs: 2 to 5 s each on 4 vCPUs (AMD EPYC), summing to 56 s.", "Its runs, timed or not, include those on the perfect crystal, and the semilocal search for the defect's structures."]}}